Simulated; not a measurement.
{"formula": "SrZr4(PO4)6", "space_group": "R-3", "property": "point defect", "of": {"defect": "Tb on Sr's site"}, "method": {"name": "r²SCAN supercell at one k-point, searched from several starting structures in PBEsol, corrected for its size, and set against HSE06's band edges, with the 4f electrons of Tb held in the core, as many as Tb³⁺ has", "program": "VASP 6.6.1, with our DFT code for the band edges and the permittivity, our DFT code for the search for higher spins, and pydefect 0.10.1 for the correction", "known_error": "This sort of defect wasn't checked systematically, but donors' levels deeper than 0.1 eV were 0.4 eV from measured ones on average, and anion vacancies' 0.6 eV; any level at which the 4f shell of Tb gains or loses an electron is missing, and so is any charge that needs one; formation energies were 0.5 eV off for Schottky and Frenkel pairs, nearly all in halides, and a like calculation of neutral oxygen vacancies was 0.8 eV off."}, "notes": ["Charges from +1 to −1 were calculated, in a supercell of 105 atoms whose images lie 9.3 Å apart. There, at one mean-value k-point, away from Γ, VASP relaxed ten defect structures with PBEsol, and then, with r²SCAN, the best at each charge that the defect held. A relaxation stops, often at its first step in the second functional, once it is predicted to gain under 4 meV more in the first or 8 meV in the second, and that gain is counted. One that runs out of steps may have up to 50 meV left. The size correction (after Kumagai and Oba) uses a static permittivity of 8.9 to 11.9 by axis.", "The competing phases have Tb only as trivalent, so a real phase with another valence could raise the defect's least cost.", "The 4f electrons of Tb are held in the core, so any band edge, level or trapping that they would bring is left out.", "The remaining notes are on the crystal's structure and ground state.", "The gap in r²SCAN is typically 20 to 30% too narrow, by our tests."], "caution": "Some of these results are doubtful; see the notes after them.", "values": {"host_band_gap_eV": 6.41, "stable_charges": [1, 0, -1], "transition_levels": [{"charges": "+1/0", "above_valence_band_eV": 5.25, "below_conduction_band_eV": 1.16}, {"charges": "0/-1", "above_valence_band_eV": 5.91, "below_conduction_band_eV": 0.5}], "formation_energy_with_fermi_level_at_valence_band_top_eV": {"+1": -2.25, "0": 3.01, "-1": 8.92}, "formation_energy_with_fermi_level_in_mid_gap_eV": 0.96, "growth_for_these_energies": {"favours_the_defect": "most", "chemical_potentials_from_elements_at_0_K_eV": {"Tb": -6.26, "Sr": -5.29}, "in_equilibrium_with": ["elemental P", "solid ZrP₂O₇ (structure by analogy)", "solid Zr₂O(PO₄)₂ from the Materials Project", "solid TbPO₄ from the Materials Project"]}, "unpaired_electrons_outside_4f_shells": {"+1": 0, "0": 1, "-1": null}, "capture_of_a_carrier": {"charge_before": 0, "captures": "hole", "zero_phonon_line_eV": 5.25, "relaxation_energy_eV": 0.75, "mean_phonon_energy_meV": 94, "huang_rhys_factor": null, "classical_barrier_to_nonradiative_capture_eV": 6.79, "emission_peak_if_radiative_eV": 4.51, "emission_width_at_300_K_eV": 0.64}}, "structure": {"cell": {"a": 8.738, "c": 23.458}, "sites": [["Sr", "3a", 0, 0, 0], ["Zr", "6c", 0, 0, 0.1496], ["Zr", "6c", 0, 0, 0.3559], ["P", "18f", 0.0083, 0.2907, 0.7476], ["O", "18f", 0.0025, 0.1822, 0.0881], ["O", "18f", 0.0035, 0.8086, 0.1972], ["O", "18f", 0.0568, 0.2201, 0.4029], ["O", "18f", 0.0652, 0.2187, 0.6975]], "relaxed_in": "r²SCAN", "starting_structure": "a calculated one from the Materials Project"}, "ground_state": {"method": "r²SCAN", "program": "our DFT code", "energy_above_hull_meV_per_atom": 0, "magnetic_order": "none"}, "notes_on_the_results": {"notes": ["Aligned by the mean electrostatic potential, HSE06's valence-band top lies 0.81 eV below r²SCAN's, and its conduction-band bottom 0.39 eV above r²SCAN's, whose gap is 5.21 eV with the supercell's settings. Unless it is said below, a deep level stays put while those edges move, so its depth changes by that edge's shift.", "At a charge of +1, it has 6 O at 2.38 to 2.46 Å, where Sr had 6 O at 2.60 Å. At a charge of 0, with one unpaired electron and 89% of the atoms' spin on one Tb and two Zr, it has 6 O at 2.41 to 2.48 Å, where Sr had 6 O at 2.60 Å. At a charge of −1, it has 6 O at 2.43 to 2.49 Å, where Sr had 6 O at 2.60 Å.", "Where a closed shell's last filled and first empty orbitals lay close in energy and were at least partly localised, our DFT code relaxed it in r²SCAN both without spin and as a triplet. For the charge of −1, where they lay 0.27 eV apart, the triplet was then relaxed in VASP too, and there it lies 0.01 eV lower than the closed shell. So the spin at −1 is unsure in r²SCAN. No state with opposed spins and no net moment was sought.", "At a charge of 0 the defect can capture a hole from the valence-band top, which frees 5.25 eV. The atoms then move, by 2.8 amu^½ Å in mass-weighted distance, and give 0.75 eV to phonons, so the emission peaks at 4.51 eV. Of that relaxation, 0.39 eV is the correction for the cell's size, mostly for the ions' polarisation beyond it. The motion and its forces are only those within the cell. By the forces that set off that motion, the phonons' mean energy is 94 meV, and so the Huang–Rhys factor is 8.0. That makes the band 0.62 eV wide at half its height in the cold, and 0.64 eV at 300 K. The two states' parabolas cross 6.8 eV up, which is the classical barrier to capture without light. Any error in HSE06's gap passes into these energies. Stiff modes rule the phonons' mean energy, and far softer ones the atoms' motion, so that Huang–Rhys factor can't be trusted. This isn't the light of a transition within Tb's own d or f shells, which wasn't calculated. The hole is taken from its band's edge, though by this method it first traps itself in this crystal, by 1.06 eV, which would lower the zero-phonon line by as much. In our tests in GaN, this method's emission peaks were 0.15 to 0.9 eV too low.", "O₂ is taken as no richer than at 1000 K and 1 bar, and all else is at 0 K. With the Fermi level less than 2.25 eV above the valence-band top its energy is below zero, so it would form until it had pushed the Fermi level back.", "By this method, the last electron at a charge of −1 is bound hardly more deeply, if at all, than one that traps itself in the perfect crystal, which gains 0.99 eV with its self-interaction avoided. So it may belong or pass to the host, and that charge may not be stable. Only the nearest neighbours are listed, so longer bonds may be left out. HSE06 often makes so wide a gap too narrow, by a few tenths of an eV or, in the widest, by over 2 eV, so levels may lie further from one edge or both than is given, and one just inside the true gap may be missed. The edges' error also passes into the formation energies of charged states, and of those with a shallow or localised carrier."]}, "run_times": {"this_property": ["Our DFT code, r²SCAN single point (35 atoms, 25 k-points): 13 s on 4 vCPUs (AMD EPYC).", "Our DFT code, HSE06 single point with band energies (35 atoms, 16 k-points, bands at 1 k-point): 96 s on 16 vCPUs (AMD EPYC).", "Our DFT code, r²SCAN single point with band energies (35 atoms, 50 k-points, bands at 4 k-points): 13 s on 16 vCPUs (AMD EPYC).", "Our DFT code, r²SCAN DFPT Γ-point phonons, permittivity and Born charges with their ground state (35 atoms, 25 k-points, further k-points of its own for the field's response): 83 s on 16 vCPUs (AMD EPYC).", "pydefect, finite-size charge corrections, 13 runs: 2 to 6 s each on 4 vCPUs (AMD EPYC), summing to 49 s.", "Our DFT code, r²SCAN relaxation of a supercell's atoms, to compare its spins, 2 runs (105 atoms, 1 k-point): 5.0 min (3 steps) and 17 min (spin-polarised, 4 steps) on 4 vCPUs (Intel Xeon).", "Its runs, timed or not, include those on the perfect crystal, and any on an element, but not those behind its hull of competing phases."]}}